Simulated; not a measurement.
{"formula": "Cs2KRh(CN)6", "space_group": "P2_1/c", "property": "relaxed structure and formation energy", "method": {"name": "r²SCAN", "program": "dft", "known_error": "On compounds other than oxides and halides in our tests, it missed measured formation enthalpies by 0.06 eV per atom and volumes by 1.6% on average."}, "notes": ["The hull is built from a list of measured and predicted phases of these elements, in the same method. Most of those were relaxed by a learned potential and then loosely by DFT, which in a few left the potential's cell as it was.", "In our tests the cohesive energies of 22 transition metals missed by 0.4 eV per atom on average, and a compound carries its elements' errors in proportion.", "A label such as C1 counts that element's sites, in the structure's order.", "Our list of phases has no other structure of this formula, so none was compared.", "The gap in r²SCAN is typically 20 to 30% too narrow, by our tests."], "structure": {"cell": {"a": 7.741, "b": 8.268, "c": 13.523, "beta": 124.19}, "sites": [["Cs", "4e", 0.2225, 0.0741, 0.748], ["K", "2a", 0, 0, 0], ["Rh", "2d", 0.5, 0, 0.5], ["C", "4e", 0.2537, 0.1315, 0.465], ["C", "4e", 0.3265, 0.7018, 0.9548], ["C", "4e", 0.4103, 0.0261, 0.33], ["N", "4e", 0.108, 0.2059, 0.4421], ["N", "4e", 0.2234, 0.6828, 0.4276], ["N", "4e", 0.3594, 0.0451, 0.232]], "relaxed_in": "r²SCAN", "before_relaxation": {"source": "a calculated one from the Open Quantum Materials Database", "space_group": "P2_1/c", "cell": {"a": 7.661, "b": 8.143, "c": 13.51, "beta": 124.39}, "sites": [["Cs", "4e", 0.2285, 0.0692, 0.7492], ["K", "2a", 0, 0, 0], ["Rh", "2d", 0.5, 0, 0.5], ["C", "4e", 0.2498, 0.1302, 0.4673], ["C", "4e", 0.3297, 0.7076, 0.9582], ["C", "4e", 0.4028, 0.0233, 0.3283], ["N", "4e", 0.0997, 0.204, 0.4449], ["N", "4e", 0.231, 0.6707, 0.4323], ["N", "4e", 0.3511, 0.0425, 0.229]]}}, "values": {"formation_energy_eV_per_atom": -0.278, "energy_above_hull_meV_per_atom": 1, "cohesive_energy_eV_per_atom": 5.41, "band_gap_eV": 5.83, "gap_is_direct": true, "least_direct_gap_eV": 5.83, "density_g_per_cm3": 2.62, "volume_Å3_per_atom": 22.37, "magnetic_order": "none", "dimensions_of_bonding": 3, "is_polar": false, "nearest_neighbours_Å": {"C–N": 1.16, "Rh–C": 2.0, "K–N": 2.81, "Cs–N": 3.22}, "neighbours": {"Cs": "7 N at 3.22 to 3.87 Å [1 more N at 4.16 Å]", "K": "6 N (2 at 2.81, 2 at 2.82 and 2 at 2.85 Å) [KN₆ octahedron, angles 86 to 94°]", "Rh": "6 C (2 at 2.00 and 4 at 2.01 Å) [RhC₆ octahedron]", "C1, C2 and C3": "1 N at 1.16 Å and 1 Rh at 2.00 to 2.01 Å (N–C–Rh 178 to 179°)", "N1": "1 C at 1.16 Å, 1 K at 2.82 Å and 3 Cs (1 at 3.33, 1 at 3.69 and 1 at 3.87 Å)", "N2 and N3": "1 C at 1.16 Å, 1 K at 2.81 to 2.85 Å and 2 Cs at 3.22 to 3.52 Å"}, "shortest_distances_of_other_pairs_Å": {"Cs–C": 3.53}, "lowest_mixture_of_other_formulas": [{"formula": "CsC2N3", "space_group": "P1", "share_of_atoms": 0.562, "formation_energy_eV_per_atom": -0.25, "structure_is_from": "our own calculations"}, {"formula": "K2CN2", "space_group": "C2/m", "share_of_atoms": 0.156, "formation_energy_eV_per_atom": -0.598, "structure_is_from": "the Materials Project"}, {"formula": "C", "share_of_atoms": 0.141}, {"formula": "Cs2CN2", "space_group": "C2/m", "share_of_atoms": 0.078, "formation_energy_eV_per_atom": -0.566, "structure_is_from": "the Materials Project"}, {"formula": "Rh", "share_of_atoms": 0.062}], "energy_above_that_mixture_meV_per_atom": 1}, "notes_on_the_results": {"notes": ["DFT reaches this structure both by itself and after a learned potential has taken the relaxation's first steps. No distortion of lower symmetry was looked for, except any that an order of spins or orbitals brings, so the crystal may be unstable against one.", "The formation energy is relative to bcc Cs, bcc K, fcc Rh, graphite and N₂ molecules.", "No moments survive from a start with parallel spins.", "The band gap is direct, at the zone-boundary point k = (0.5, 0.5, −0.5). Here k is in the reciprocal axes of the conventional cell."]}, "run_times": {"relaxation_and_ground_state": ["The learned potential PET-MAD, first guess at the structure, which DFT may not use (32 atoms): 17 s on 4 vCPUs (AMD EPYC).", "r²SCAN single point, 3 runs (32 atoms): from 10 s (60 k-points) to 56 s (18 k-points, spin-polarised) on 16 vCPUs, summing to 90 s.", "r²SCAN relaxation, 2 runs (32 atoms): 15 s (12 k-points, 4 steps) and 1.8 min (18 k-points, 8 steps) on 16 vCPUs (AMD EPYC).", "r²SCAN single point with band energies, 2 runs (32 atoms, 18 k-points): 17 s (bands at 46 k-points) and 36 s (bands at 56 k-points) on 16 vCPUs.", "Together these used 71 vCPU-minutes."]}}